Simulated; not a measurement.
{"formula": "Bi6Cu3S10I", "space_group": "Pnma", "property": "relaxed structure and ground state", "method": {"name": "rVV10", "program": "VASP 6.6.1", "in_general": "The crystal is relaxed with density functional theory in VASP, a plane-wave PAW code, using rVV10, a nonlocal van der Waals functional, with spin. DFT starts from a learned potential's guess (PET-MAD or PET-OMat) where that lies near the starting structure, and from the starting structure too where the guess goes far. A few collinear magnetic orders are tried wherever a moment survives, and the relaxation keeps the starting symmetry unless such an order lowers it. All this is at 0 K, for perfectly ordered crystals, without zero-point energy, spin–orbit coupling or a Hubbard U. VASP gives the energies, forces and stresses, and our own optimiser moves the atoms and the cell, with the stress corrected for the finite cutoff.", "caveats": ["Spin–orbit coupling, which is left out, may narrow or close this gap. In our tests on 266 insulators with bismuth, pooled over methods from PBE and r²SCAN to hybrids and G₀W₀, it took 0.45 eV off the gap in the median, and up to 1.7."]}, "structure": {"cell": {"a": 17.752, "b": 4.057, "c": 27.607}, "sites": [["Bi", "4c", 0.0091, 0.25, 0.1471], ["Bi", "4c", 0.1369, 0.25, 0.741], ["Bi", "4c", 0.2463, 0.25, 0.3472], ["Bi", "4c", 0.3393, 0.25, 0.0744], ["Bi", "4c", 0.4001, 0.25, 0.5074], ["Bi", "4c", 0.4539, 0.25, 0.9367], ["Cu", "4c", 0.056, 0.25, 0.3099], ["Cu", "4c", 0.3148, 0.25, 0.6175], ["Cu", "4c", 0.3501, 0.25, 0.7524], ["S", "4c", 0.0314, 0.25, 0.9459], ["S", "4c", 0.0836, 0.25, 0.5123], ["S", "4c", 0.1361, 0.25, 0.0783], ["S", "4c", 0.1432, 0.25, 0.8388], ["S", "4c", 0.1925, 0.25, 0.6363], ["S", "4c", 0.239, 0.25, 0.2504], ["S", "4c", 0.3761, 0.25, 0.8335], ["S", "4c", 0.4019, 0.25, 0.6786], ["S", "4c", 0.4706, 0.25, 0.2515], ["S", "4c", 0.4786, 0.25, 0.1165], ["I", "4c", 0.2514, 0.25, 0.956]], "relaxed_in": "rVV10", "starting_structure": "a measured one from the Crystallography Open Database", "before_relaxation": {"space_group": "Pnma", "cell": {"a": 17.476, "b": 4.008, "c": 27.391}, "sites": [["Bi", "4c", 0.0088, 0.25, 0.1457], ["Bi", "4c", 0.136, 0.25, 0.7421], ["Bi", "4c", 0.2433, 0.25, 0.345], ["Bi", "4c", 0.336, 0.25, 0.0738], ["Bi", "4c", 0.3998, 0.25, 0.5067], ["Bi", "4c", 0.4566, 0.25, 0.9375], ["Cu", "4c", 0.0509, 0.25, 0.3115], ["Cu", "4c", 0.3174, 0.25, 0.6191], ["Cu", "4c", 0.3503, 0.25, 0.7523], ["S", "4c", 0.0297, 0.25, 0.9464], ["S", "4c", 0.0836, 0.25, 0.5116], ["S", "4c", 0.1372, 0.25, 0.0764], ["S", "4c", 0.1425, 0.25, 0.8371], ["S", "4c", 0.1929, 0.25, 0.635], ["S", "4c", 0.24, 0.25, 0.2498], ["S", "4c", 0.3757, 0.25, 0.834], ["S", "4c", 0.4068, 0.25, 0.679], ["S", "4c", 0.4705, 0.25, 0.2522], ["S", "4c", 0.4746, 0.25, 0.1147], ["I", "4c", 0.2506, 0.25, 0.9546]]}}, "values": {"volume_Å3_per_atom": 24.85, "density_g_per_cm3": 6.32, "formation_energy_eV_per_atom": -0.362, "band_gap_eV": 0.5, "least_direct_gap_eV": 0.5, "magnetic_order": "none"}, "measured": ["Measured at an unlisted temperature: a = 17.476 Å, b = 4.008 Å and c = 27.391 Å (Liang et al., Journal of Solid State Chemistry, 2015; COD 1561613). The relaxed volume is 3.6% larger. In the measured cell, the relaxed fractional coordinates put every atom within 0.10 Å of its measured place."], "notes_on_the_results": {"notes": ["Relaxed Bi₆Cu₃S₁₀I: space group Pnma, 80 atoms in the primitive cell, 24.85 Å³ per atom, 6.32 g/cm³", "Neighbours: Bi1 has 8 S (4 at 2.71 to 2.95 and 4 at 3.35 to 3.40 Å). Bi2 has 6 S at 2.70 to 3.05 Å [BiS₆ octahedron, uneven bonds, angles 81 to 109°]. Bi3 and Bi5 have 5 S at 2.66 to 3.00 Å, 1 Cu at 3.40 to 3.53 Å and 2 I at 3.63 to 3.65 Å. Bi4 has 5 S (2 at 2.71, 1 at 2.73 and 2 at 2.99 Å), 2 Cu at 3.61 Å and 1 I at 3.62 Å [1 more S at 3.61 Å]. Bi6 has 6 S at 2.70 to 3.17 Å and 1 I at 3.63 Å. Cu1 has 4 S (1 at 2.27 and 3 at 2.45 Å) [CuS₄, with angles of 93, 104, 112 and 122°]. Cu2 has 4 S (1 at 2.23, 1 at 2.29 and 2 at 2.46 Å) [CuS₄, with angles of 95, 111, 117 and 119°]. Cu3 has 4 S (1 at 2.24, 1 at 2.29 and 2 at 2.57 Å, the nearest two 144° apart) [CuS₄, with angles of 98, 104 and 144°]. S1 and S4 have 5 Bi (3 at 2.66 to 2.91 and 2 at 3.35 to 3.40 Å). S2 has 5 Bi (1 at 2.70 and 4 at 2.99 Å). S3 has 2 Cu at 2.46 Å (111° apart) and 3 Bi (2 at 2.89 and 1 at 2.95 Å). S5 has 1 Cu at 2.23 Å and 3 Bi (2 at 2.71 and 1 at 3.05 Å). S6 has 2 Cu at 2.57 Å and 3 Bi (1 at 2.67 and 2 at 3.01 Å). S7 has 3 Cu (1 at 2.29 and 2 at 2.45 Å) and 3 Bi (2 at 3.00 and 1 at 3.17 Å). S8 has 2 Cu at 2.24 and 2.29 Å (113° apart) and 2 Bi at 2.71 Å. S9 and S10 have 1 Cu at 2.27 to 2.45 Å and 3 Bi at 2.73 to 2.88 Å. I has 6 Bi (1 at 3.62, 3 at 3.63 and 2 at 3.65 Å). The shortest Cu–Cu distance is 3.07 Å.", "Formation energy: −0.362 eV per atom, from rhombohedral Bi (space group R-3m), fcc Cu (space group Fm-3m), orthorhombic S₈ (space group Fddd) and solid I₂ (space group Cmce).", "Magnetism: no moments survive from a start with parallel spins.", "Band gap (rVV10): 0.50 eV, direct, at Γ. Spin–orbit coupling, which is left out, may narrow or close this gap. In our tests on 266 insulators with bismuth, pooled over methods from PBE and r²SCAN to hybrids and G₀W₀, it took 0.45 eV off the gap in the median, and up to 1.7."]}, "run_times": {"this_calculation": ["The learned potential PET-MAD, first guess at the structure, which DFT may not use (80 atoms): 14 s on 4 vCPUs (AMD EPYC).", "VASP, rVV10 single point, 2 runs (80 atoms): 24 min (5 k-points, spin-polarised, light settings) and 91 min (32 k-points) on 32 vCPUs (AMD EPYC).", "The learned potential PET-OMat, finite-difference Hessian to precondition DFT's relaxation, 2 runs (80 atoms): 18 to 27 s each on 4 vCPUs.", "VASP, rVV10 relaxation, 2 runs (80 atoms): 2.0 h (12 k-points, 3 steps) and 3.6 h (8 k-points, 7 steps) on 32 vCPUs (AMD EPYC).", "VASP, rVV10 single point with band energies (80 atoms, 12 k-points, bands at 40 k-points): 1.8 h on 32 vCPUs (AMD EPYC).", "Together these used 299 vCPU-hours."]}}